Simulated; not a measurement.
{"material": "amorphous Sc₀.₇Ga₀.₃O₁.₅ on 4H-SiC", "family": "amorphous insulators on GaN and silicon carbide", "design": {"channel": "4H-SiC", "host": "Sc", "guest": "Ga", "share": 0.3, "nitrogen": 0}, "what": "one cell of amorphous Sc₀.₇Ga₀.₃O₁.₅", "formula": "Ga13Sc31O66", "method": "Quenched from the melt with the learned potential PET-MAD, which also gave the vibrations, and relaxed with its cell in r²SCAN (our DFT code). The gap with vibrations is from one snapshot, so its difference from the gap at rest is noisy. A gap is at Γ. It passes over one filled level for every 20 anions, and up to as many empty ones that are spread over fewer than ten atoms. Our DFT code is version 0.2.0, and VASP is version 6.6.1, in our patched build r10. PET-MAD gives forces in two ways, as the gradient of its energy and by a quicker direct prediction, which needn't agree with it. This cell was quenched with the gradient, and the glasses in the method's own check against measurements with the direct forces. The optical permittivity is from r²SCAN in VASP.", "check_against_measurements": {"summary": "Barriers for holes were compared with 18 photoemission values from three groups, mostly of simple oxides on GaN. A change of insulator within one group's values was 0.63 eV off, against 1.03 eV for predicting no change, but among the metal oxides alone it was hardly better than predicting no change. Barriers for electrons failed the same check (1.6 eV off, no better than no change), and oxynitrides, the interface's own dipole and the other properties are unchecked.", "properties": {"barrier for holes": {"bar": "missed, with an error in a change of 0.63 eV, where 0.5 was allowed and predicting no change gives 1.03", "least_change_taken_as_resolved": "0.65 eV"}}, "failed": {"barrier for electrons": "an error in a change of 1.63 eV, against a bar of 0.50 and 1.60 for predicting no change"}}, "known_limit": "Against 12 measured cases on GaN and SiC, ten of this method's conduction edges were within about 0.8 eV, as often high as low. MgO's was about 3 eV too low, and that of an oxide of Al and Ti 1.5 eV too high. So a change in the barrier for electrons between insulators was no better than predicting none.", "caveats": ["By our own rule, a cell is partly crystallised if its cations' strongest Bragg peak is over half a perfect crystal's. Glassy ones have 0.15 to 0.4 of it, and some lie between.", "The hybrid's gaps of these glasses can miss those of real films by about 2 eV either way. Silica's is 9.9 eV against a measured 8.9 (Afanas'ev and Stesmans, 2000), and MgO's barriers on GaN are 2.3 eV for holes and 0.1 for electrons, against a measured 1.2 and 2.8 (Supardan and colleagues, 2019)."], "quench_ps": 14.4, "partly_crystallised": false, "density_g_cm3": 4.074, "optical_permittivity_zz": 3.972, "gap_ev": {"r2scan": 4.215, "hse06": 5.286, "dielectric_dependent_pbe0": 6.046, "dielectric_dependent_pbe0_with_vibrations": 5.83}, "cations": {"Ga": {"anions_around": 4.462, "median_bond_angstrom": 1.888}, "Sc": {"anions_around": 5.774, "median_bond_angstrom": 2.106}}, "largest_force_left_ev_angstrom": 0.04, "structure_from_learned_potential": {"lattice_angstrom": [[11.118, 0.0, 0.0], [0.0, 11.118, 0.0], [0.0, 0.0, 11.118]], "sites_fractional": [["Ga", 0.9395, 0.6118, 0.9608], ["O", 0.0581, 0.1999, 0.4069], ["O", 0.3587, 0.6741, 0.0928], ["Ga", 0.6871, 0.766, 0.5865], ["O", 0.895, 0.2312, 0.8804], ["O", 0.5397, 0.1551, 0.5223], ["O", 0.5306, 0.5499, 0.7113], ["Sc", 0.5792, 0.0247, 0.6506], ["O", 0.4038, 0.9717, 0.6243], ["O", 0.1162, 0.2977, 0.0722], ["O", 0.2288, 0.1498, 0.6163], ["O", 0.9241, 0.9989, 0.449], ["O", 0.7813, 0.5783, 0.2791], ["O", 0.4153, 0.2622, 0.0693], ["Sc", 0.0591, 0.8531, 0.4698], ["Ga", 0.8895, 0.9854, 0.0951], ["Sc", 0.1117, 0.4885, 0.1342], ["O", 0.5446, 0.5465, 0.1639], ["Ga", 0.2099, 0.6263, 0.8734], ["Sc", 0.5896, 0.3514, 0.0824], ["O", 0.0436, 0.6532, 0.0985], ["Ga", 0.0433, 0.8028, 0.1525], ["Sc", 0.7196, 0.199, 0.8226], ["O", 0.777, 0.3138, 0.1614], ["Sc", 0.753, 0.5258, 0.4637], ["O", 0.1911, 0.4993, 0.9756], ["O", 0.2584, 0.469, 0.2429], ["O", 0.9968, 0.2234, 0.6251], ["O", 0.3691, 0.5331, 0.4383], ["Sc", 0.4119, 0.163, 0.2223], ["Sc", 0.2645, 0.3265, 0.9613], ["O", 0.2415, 0.5438, 0.7262], ["O", 0.9275, 0.4664, 0.0636], ["O", 0.6015, 0.6877, 0.4606], ["Sc", 0.1592, 0.0471, 0.0293], ["Ga", 0.5002, 0.578, 0.5409], ["O", 0.9228, 0.5122, 0.5381], ["Sc", 0.483, 0.5905, 0.9853], ["O", 0.0609, 0.6941, 0.8544], ["O", 0.81, 0.3544, 0.3993], ["O", 0.2437, 0.8967, 0.0888], ["Sc", 0.6895, 0.6691, 0.142], ["Ga", 0.0285, 0.205, 0.7866], ["O", 0.5775, 0.7585, 0.0001], ["O", 0.6613, 0.9228, 0.5013], ["Ga", 0.8619, 0.4434, 0.2327], ["Sc", 0.5537, 0.3044, 0.6162], ["Sc", 0.9276, 0.6442, 0.6633], ["Sc", 0.8585, 0.9514, 0.6238], ["O", 0.3653, 0.697, 0.8716], ["Sc", 0.2777, 0.0369, 0.7663], ["O", 0.2915, 0.1365, 0.9235], ["O", 0.1694, 0.4127, 0.5159], ["Sc", 0.4765, 0.1231, 0.9438], ["Sc", 0.2336, 0.609, 0.5595], ["Ga", 0.392, 0.4789, 0.7586], ["O", 0.8537, 0.7889, 0.5198], ["Sc", 0.0518, 0.8773, 0.8152], ["O", 0.3759, 0.7717, 0.3183], ["O", 0.1936, 0.983, 0.4455], ["O", 0.7438, 0.6175, 0.6402], ["O", 0.2279, 0.8685, 0.7738], ["O", 0.487, 0.0119, 0.0998], ["O", 0.0898, 0.7081, 0.5698], ["O", 0.8709, 0.8303, 0.7693], ["O", 0.7003, 0.3419, 0.72], ["O", 0.7308, 0.0532, 0.2569], ["O", 0.5372, 0.1611, 0.7686], ["O", 0.0913, 0.0611, 0.847], ["O", 0.6444, 0.4932, 0.9603], ["O", 0.807, 0.7078, 0.0036], ["O", 0.2302, 0.0978, 0.1954], ["Sc", 0.2639, 0.9172, 0.2786], ["O", 0.9778, 0.1226, 0.1273], ["Sc", 0.5185, 0.8468, 0.3854], ["Sc", 0.799, 0.9102, 0.3615], ["Sc", 0.7109, 0.226, 0.3135], ["O", 0.4092, 0.4331, 0.9126], ["O", 0.8819, 0.5466, 0.8159], ["Sc", 0.3591, 0.0918, 0.4899], ["Sc", 0.1024, 0.2139, 0.2422], ["O", 0.4311, 0.9515, 0.8673], ["O", 0.324, 0.2399, 0.3716], ["O", 0.3802, 0.351, 0.651], ["O", 0.7449, 0.9663, 0.0132], ["O", 0.4244, 0.0053, 0.3418], ["O", 0.6375, 0.2113, 0.9817], ["O", 0.8941, 0.8657, 0.2121], ["Ga", 0.2866, 0.3962, 0.3901], ["Sc", 0.3987, 0.8401, 0.0137], ["O", 0.1579, 0.312, 0.8011], ["O", 0.596, 0.441, 0.5008], ["Sc", 0.9249, 0.2861, 0.0426], ["O", 0.0375, 0.9593, 0.6384], ["Sc", 0.9821, 0.3543, 0.4756], ["O", 0.0201, 0.909, 0.0148], ["Sc", 0.408, 0.8116, 0.7315], ["Ga", 0.0777, 0.0945, 0.5329], ["Sc", 0.7068, 0.5043, 0.7896], ["Ga", 0.6372, 0.9677, 0.1456], ["O", 0.6091, 0.8307, 0.7248], ["O", 0.017, 0.395, 0.2793], ["O", 0.5585, 0.2669, 0.2509], ["O", 0.3843, 0.7056, 0.588], ["Ga", 0.2163, 0.3156, 0.647], ["O", 0.7507, 0.0581, 0.7145], ["O", 0.1162, 0.8104, 0.3005], ["Sc", 0.7228, 0.8244, 0.8908], ["Sc", 0.3894, 0.6034, 0.2473], ["O", 0.64, 0.8277, 0.2444]]}, "structure_after_r2scan": {"lattice_angstrom": [[11.181, -0.018, 0.147], [-0.018, 11.122, 0.235], [0.147, 0.235, 11.007]], "sites_fractional": [["Ga", 0.9379, 0.612, 0.9614], ["O", 0.0801, 0.2097, 0.4156], ["O", 0.3541, 0.6711, 0.0863], ["Ga", 0.6863, 0.7628, 0.5857], ["O", 0.894, 0.2263, 0.8837], ["O", 0.605, 0.17, 0.5138], ["O", 0.5327, 0.545, 0.7005], ["Sc", 0.5851, 0.0312, 0.6445], ["O", 0.4089, 0.9854, 0.6206], ["O", 0.1138, 0.2941, 0.0739], ["O", 0.2193, 0.1485, 0.6208], ["O", 0.9215, 0.0093, 0.4498], ["O", 0.7835, 0.5772, 0.2749], ["O", 0.416, 0.2617, 0.0659], ["Sc", 0.0483, 0.8531, 0.4674], ["Ga", 0.8891, 0.981, 0.0919], ["Sc", 0.1096, 0.4848, 0.1358], ["O", 0.545, 0.5532, 0.1639], ["Ga", 0.2158, 0.6283, 0.8725], ["Sc", 0.5971, 0.3448, 0.0833], ["O", 0.0389, 0.6487, 0.105], ["Ga", 0.0314, 0.7948, 0.1595], ["Sc", 0.7239, 0.1938, 0.8212], ["O", 0.7726, 0.3123, 0.1625], ["Sc", 0.7578, 0.5261, 0.4606], ["O", 0.1897, 0.4976, 0.9741], ["O", 0.2559, 0.467, 0.2454], ["O", 0.9799, 0.2146, 0.6286], ["O", 0.3707, 0.5329, 0.4379], ["Sc", 0.4095, 0.1643, 0.2234], ["Sc", 0.2634, 0.3272, 0.9614], ["O", 0.2502, 0.5544, 0.721], ["O", 0.9285, 0.4639, 0.0601], ["O", 0.6108, 0.6876, 0.4551], ["Sc", 0.1592, 0.049, 0.0311], ["Ga", 0.5041, 0.5767, 0.5313], ["O", 0.9267, 0.5131, 0.533], ["Sc", 0.4863, 0.5903, 0.9831], ["O", 0.0656, 0.6928, 0.8579], ["O", 0.8101, 0.3531, 0.4025], ["O", 0.251, 0.9042, 0.0853], ["Sc", 0.6863, 0.6796, 0.1492], ["Ga", 0.0278, 0.2031, 0.7874], ["O", 0.5781, 0.7592, 0.9995], ["O", 0.6583, 0.9204, 0.5033], ["Ga", 0.8554, 0.4373, 0.2314], ["Sc", 0.5632, 0.3076, 0.6169], ["Sc", 0.93, 0.6425, 0.6589], ["Sc", 0.8569, 0.9489, 0.6307], ["O", 0.371, 0.6992, 0.8662], ["Sc", 0.281, 0.039, 0.7696], ["O", 0.2919, 0.1394, 0.923], ["O", 0.1704, 0.4164, 0.5188], ["Sc", 0.4758, 0.1258, 0.9421], ["Sc", 0.2405, 0.6193, 0.553], ["Ga", 0.3932, 0.4775, 0.7536], ["O", 0.8579, 0.7943, 0.5212], ["Sc", 0.0546, 0.8751, 0.8172], ["O", 0.3755, 0.7707, 0.3089], ["O", 0.1864, 0.9789, 0.4454], ["O", 0.7482, 0.6155, 0.6357], ["O", 0.2312, 0.8708, 0.7716], ["O", 0.4864, 0.0143, 0.1005], ["O", 0.0918, 0.7087, 0.5681], ["O", 0.8738, 0.8238, 0.7723], ["O", 0.7082, 0.3425, 0.7168], ["O", 0.7223, 0.0613, 0.2646], ["O", 0.5416, 0.1663, 0.7606], ["O", 0.0933, 0.0592, 0.8484], ["O", 0.6396, 0.4876, 0.9554], ["O", 0.8066, 0.7091, 0.0049], ["O", 0.2256, 0.0987, 0.2007], ["Sc", 0.2636, 0.9147, 0.2722], ["O", 0.9733, 0.1167, 0.1287], ["Sc", 0.5078, 0.8411, 0.3937], ["Sc", 0.7926, 0.9209, 0.3646], ["Sc", 0.6905, 0.2236, 0.3459], ["O", 0.4052, 0.438, 0.911], ["O", 0.8819, 0.5485, 0.8163], ["Sc", 0.3296, 0.0801, 0.4841], ["Sc", 0.0882, 0.2053, 0.242], ["O", 0.4337, 0.9549, 0.8626], ["O", 0.3381, 0.2402, 0.383], ["O", 0.3826, 0.347, 0.6531], ["O", 0.745, 0.9666, 0.0173], ["O", 0.4195, 0.0024, 0.3456], ["O", 0.6378, 0.2072, 0.9793], ["O", 0.8867, 0.863, 0.2184], ["Ga", 0.2866, 0.393, 0.3937], ["Sc", 0.4031, 0.8396, 0.0117], ["O", 0.1525, 0.3135, 0.7994], ["O", 0.5984, 0.4421, 0.491], ["Sc", 0.92, 0.2848, 0.0444], ["O", 0.0338, 0.9549, 0.6404], ["Sc", 0.9803, 0.3538, 0.4764], ["O", 0.0221, 0.905, 0.0196], ["Sc", 0.4118, 0.8154, 0.725], ["Ga", 0.066, 0.0945, 0.5379], ["Sc", 0.7099, 0.5023, 0.7867], ["Ga", 0.6356, 0.979, 0.1513], ["O", 0.6075, 0.8229, 0.7249], ["O", 0.0101, 0.3867, 0.2767], ["O", 0.5542, 0.2636, 0.2515], ["O", 0.395, 0.722, 0.5693], ["Ga", 0.2205, 0.3148, 0.6467], ["O", 0.7444, 0.0374, 0.7363], ["O", 0.1124, 0.8135, 0.2991], ["Sc", 0.7225, 0.8304, 0.8895], ["Sc", 0.3873, 0.602, 0.2436], ["O", 0.6347, 0.8343, 0.2489]]}, "run_times": ["r²SCAN and HSE06 on the channel's crystal in our DFT code (8 atoms): 8 s on 16 vCPUs (Intel Xeon).", "melt and quench of the insulator on the channel with PET-MAD, 10 runs (280 atoms): 1,276 to 1,896 s each on 16 vCPUs (AMD EPYC).", "r²SCAN relaxation of the stack in our DFT code, 10 runs (376 atoms): 144 to 460 s each on 16 vCPUs (Intel Xeon).", "melt, quench and vibrations of the glass with PET-MAD, on its energy's gradient, 6 runs (110 atoms): 4,168 to 4,472 s each on 4 vCPUs (AMD EPYC).", "r²SCAN relaxation of the glass in our DFT code, 6 runs (110 atoms): 102 to 1,292 s each on 16 vCPUs (AMD EPYC, Intel Xeon).", "levels of the glass in our DFT code, once with HSE06 and twice with dielectric-dependent PBE0, 6 runs (110 atoms): 238 to 646 s each on 16 vCPUs (AMD EPYC, Intel Xeon)."]}